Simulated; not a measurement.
{"formula": "K3VTe2Se2", "space_group": "Fmm2", "property": "spin–orbit splittings at the band edges", "method": {"name": "r²SCAN with spin–orbit coupling", "program": "dft", "known_error": "In our tests on 11 semiconductors with no atom heavier than tellurium, r²SCAN's split-off energies were typically 5% under the measured ones (in Carrier and Wei, arXiv:cond-mat/0403409), while its gaps are usually too narrow, and its spin splittings have had only one test against measurement (Sakano et al., arXiv:1205.3005)."}, "notes": ["The bands, and so the gap, were made self-consistent with spin–orbit coupling, with no atom moved.", "Coordinates of k are in the reciprocal axes of the conventional cell.", "The remaining notes are on the crystal's structure and ground state.", "Without spin–orbit coupling, a narrow gap in r²SCAN+rVV10 of a compound of Sb, Te, Hg or Tl can be too wide as well as too narrow."], "structure": {"cell": {"a": 10.63, "b": 12.213, "c": 8.358}, "sites": [["K", "4a", 0, 0, 0], ["K", "8b", 0.25, 0.25, 0.0908], ["V", "4a", 0, 0, 0.5177], ["Te", "8c", 0, 0.172, 0.3466], ["Se", "8d", 0.1732, 0, 0.6734]], "relaxed_in": "r²SCAN+rVV10", "starting_structure": "a calculated one from the Open Quantum Materials Database"}, "values": {"r²SCAN_gap_without_the_coupling_eV": 0.93, "r²SCAN_gap_with_the_coupling_eV": 0.85, "valence_top_at": "zone-boundary point k = (0, 0, 1)", "conduction_bottom_at": "zone-boundary point k = (0, 0, 1)", "valence_spin_splitting_meV": 0, "valence_spin_splitting_coefficient_α_eV_Å": "under 0.05", "conduction_spin_splitting_meV": 0, "conduction_spin_splitting_coefficient_α_eV_Å": 0.09}, "ground_state": {"method": "r²SCAN+rVV10", "program": "dft", "energy_above_hull_meV_per_atom": 50, "magnetic_order": "none"}, "notes_on_the_results": {"notes": ["Without the coupling, the valence edge at the zone-boundary point k = (0, 0, 1) has three levels within 298 meV. With it, the second pair of levels there lies 285 meV lower than the first, and the third 488 meV lower. The closest fit to one threefold level has a split-off energy of 276 meV. That doesn't count as a value, since the fit misses one of the levels by 34 meV.", "Without the coupling, the conduction edge isn't a threefold level that lies clear of the other bands, so it gets no split-off energy.", "Spins at the valence edge: the band's two branches lie within 1 meV of each other. Near the zone-boundary point k = (0, 0, 1) they have no splitting that is linear in k, or one with a coefficient under 0.05 eV Å. The fit gives about 0.031, which is too small to be resolved here.", "Spins at the conduction edge: the band's two branches lie within 1 meV of each other. Near the zone-boundary point k = (0, 0, 1) they part by 2αk, with a linear coefficient α of 0.09 eV Å along [0 1 0] and next to nothing across it. The spins keep mostly to one axis, along [1 0 0]. Their component along it makes up 93% of their squared length, with each direction of k weighted by its splitting squared. Rashba's pattern makes up 24% of the spins' squared length, with the same weights."]}, "run_times": {"this_property": ["r²SCAN single point, 2 runs (8 atoms): 15 s (45 k-points) and 35 s (189 k-points) on 4 vCPUs (Intel Xeon).", "r²SCAN single point with band energies (8 atoms, 105 k-points, bands at 96 k-points): 14 s on 16 vCPUs (Intel Xeon).", "r²SCAN single point with band energies (8 atoms, 105 k-points, bands at 4 k-points): 12 s on 4 vCPUs (Intel Xeon).", "r²SCAN+SOC single point with band energies (8 atoms, 4×4×4 k-mesh, with a search for the band edges over many further k-points): 88 s on 16 vCPUs (Intel Xeon).", "Together these used 31 vCPU-minutes."]}}